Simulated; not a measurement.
{"formula": "Cs3Cu2I5", "space_group": "Pnma", "property": "relaxed structure and ground state", "method": {"name": "HSEsol", "program": "dft", "in_general": "The crystal is relaxed with density functional theory in a plane-wave PAW code, using HSEsol, a hybrid of PBEsol with a quarter of exact exchange at short range, with spin. DFT starts from a learned potential's guess (PET-MAD or PET-OMat) where that lies near the starting structure, and from the starting structure too where the guess goes far. A few collinear magnetic orders are tried wherever a moment survives, and the relaxation keeps the starting symmetry unless such an order lowers it. All this is at 0 K, for perfectly ordered crystals, without zero-point energy, spin–orbit coupling, a Hubbard U or long-range dispersion forces. Here r²SCAN relaxes each crystal first and searches its magnetic orders. HSEsol then relaxes it again on a coarser k-mesh, and its energy is corrected to the usual mesh by the change that r²SCAN shows between the two. In HSE06, where we tested it, that leaves an error of about 2 meV per atom in an insulator, and up to 20 in a metal. Where both functionals give a crystal no moments and a gap of over 0.15 eV, and r²SCAN shows that the coarser mesh displaces its structure, that is corrected in the same way.", "caveats": ["Spin–orbit coupling, which is left out, may narrow this gap. In our tests on 207 iodides, pooled over methods from PBE and r²SCAN to hybrids and G₀W₀, it took 0.2 eV off the gap in the median, and up to 0.5.", "HSEsol keeps HSE06's screening length, which HSE06's authors chose partly by its agreement with 13 solids' measured band gaps, and this crystal may have been among them."]}, "values": {"volume_Å3_per_atom": 41.64, "density_g_per_cm3": 4.63, "formation_energy_eV_per_atom": -1.176, "band_gap_eV": 3.76, "least_direct_gap_eV": 3.76, "magnetic_order": "none"}, "structure": {"cell": {"a": 10.091, "b": 11.551, "c": 14.29}, "sites": [["Cs", "4c", 0.0909, 0.25, 0.05], ["Cs", "8d", 0.0521, 0.5117, 0.3254], ["Cu", "4c", 0.213, 0.25, 0.4549], ["Cu", "4c", 0.2415, 0.25, 0.6296], ["I", "4c", 0.1577, 0.25, 0.7935], ["I", "4c", 0.2944, 0.25, 0.2858], ["I", "4c", 0.4626, 0.25, 0.0118], ["I", "8d", 0.1934, 0.5619, 0.0491]], "relaxed_in": "HSEsol", "starting_structure": "a measured one from the Crystallography Open Database", "before_relaxation": {"space_group": "Pnma", "cell": {"a": 10.174, "b": 11.653, "c": 14.362}, "sites": [["Cs", "4c", 0.0948, 0.25, 0.0506], ["Cs", "8d", 0.0524, 0.5103, 0.3217], ["Cu", "4c", 0.2125, 0.25, 0.4527], ["Cu", "4c", 0.2409, 0.25, 0.6299], ["I", "4c", 0.1574, 0.25, 0.7931], ["I", "4c", 0.3012, 0.25, 0.2837], ["I", "4c", 0.4682, 0.25, 0.0108], ["I", "8d", 0.1918, 0.5609, 0.0516]]}}, "measured": ["Measured at an unlisted temperature: a = 10.174 Å, b = 11.653 Å and c = 14.362 Å (Jiang et al., RSC Advances, 2023; COD 7246300). The relaxed volume is 2.2% smaller. In the measured cell, the relaxed fractional coordinates put every atom within 0.08 Å of its measured place."], "notes_on_the_results": {"notes": ["Relaxed Cs₃Cu₂I₅: space group Pnma, 40 atoms in the primitive cell, 41.64 Å³ per atom, 4.63 g/cm³", "Neighbours: Cs1 has 8 I at 3.73 to 3.95 Å and 1 Cu at 3.81 Å [CsI₈ triangular dodecahedron]. Cs2 has 9 I at 3.83 to 4.29 Å and 2 Cu at 3.90 and 4.09 Å. Cu1 has 1 Cu at 2.51 Å and 4 I (1 at 2.55, 1 at 2.57 and 2 at 2.73 Å) [CuI₄ tetrahedron, angles 104 to 119°]. Cu2 has 4 I (1 at 2.49, 2 at 2.54 and 1 at 3.46 Å) and 1 Cu at 2.51 Å [CuI₄, with angles of 87, 106, 117 and 121°]. I1 has 1 Cu at 2.49 Å and 5 Cs (1 at 3.73, 2 at 3.87 and 2 at 4.04 Å). I2 has 1 Cu at 2.55 Å and 6 Cs at 3.80 to 4.29 Å. I3 has 2 Cu at 2.57 and 3.46 Å and 5 Cs (1 at 3.79, 2 at 3.83 and 2 at 3.92 Å). I4 has 2 Cu at 2.54 and 2.73 Å (57° apart) and 5 Cs at 3.75 to 4.24 Å.", "Formation energy: −1.176 eV per atom, from bcc Cs (space group Im-3m), fcc Cu (space group Fm-3m) and solid I₂ (space group Cmce).", "Magnetism: no moments.", "r²SCAN had relaxed the crystal to 43.66 Å³ per atom.", "Band gap (HSEsol): 3.76 eV, direct, at Γ. Spin–orbit coupling, which is left out, may narrow this gap. In our tests on 207 iodides, pooled over methods from PBE and r²SCAN to hybrids and G₀W₀, it took 0.2 eV off the gap in the median, and up to 0.5. On this structure r²SCAN's gap is 3.04 eV, and direct."]}, "run_times": {"this_calculation": ["The learned potential PET-MAD, first guess at the structure, which DFT may not use (40 atoms): 18 s on 4 vCPUs (AMD EPYC).", "r²SCAN single point, 2 runs (40 atoms): 27 s (8 k-points, spin-polarised) and 52 s (24 k-points) on 16 vCPUs.", "r²SCAN single point (40 atoms, 4 k-points): 39 s on 4 vCPUs (AMD EPYC).", "r²SCAN relaxation, 2 runs (40 atoms): 28 s (24 k-points, 2 steps) and 67 s (8 k-points, 6 steps) on 16 vCPUs.", "HSEsol relaxation (40 atoms, 4 k-points, 7 steps): 35 min on 32 vCPUs (AMD EPYC).", "r²SCAN single point with band energies, 2 runs (40 atoms, 8 k-points): 41 s (bands at 5 k-points) and 2.3 min (bands at 42 k-points) on 16 vCPUs (Intel Xeon).", "HSEsol single point (40 atoms, 4 k-points): 7.2 min on 32 vCPUs (AMD EPYC).", "Together these used 24 vCPU-hours."]}}